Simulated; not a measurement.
{"formula": "SnO2", "crystal": "SnO2", "space_group": "P4_2/mnm", "property": "how much a point defect lowers the lattice thermal conductivity", "of": {"defect": "P on O's site", "site": "4f (0.3058, 0.3058, 0)", "charge": 5, "unpaired_electrons": 0, "guest's_distance_from_that_site_in_r²SCAN_Å": 1.63, "masses_amu": {"P": 31.0, "O": 16.0}, "1e20_per_cm3_as_percent_of_the_atoms": 0.12}, "series": ["Defects on O's site in SnO2, at a charge of +5, as scatterers of heat", "P on O's site in SnO2, at each charge, as a scatterer of heat", "P on O's site in different crystals, at a charge of +5, as a scatterer of heat"], "method": {"programs": "VASP 6.6.1 for the forces, phono3py 4.13 for three-phonon scattering and the Boltzmann equation, FourPhonon 1.3 for four-phonon scattering, and our own scripts for the sum over the three lowest branches, isotope scattering (by Tamura's formula), relaxations, force constants and T-matrix", "steps": ["The defect's spin and starting structure were taken from a separate search of ours in VASP, among several structures. ", "It was relaxed in r²SCAN in supercells of 72 and 192 sites, and from r²SCAN's structure in HSE06 and in PBEsol in 72, each at that method's own lattice constants, in a uniform background charge. Its distances and stretching constants are given for the large supercell in r²SCAN, and for the small one in the other two.", "In each of those, force constants were calculated for the guest and its first neighbours, and for any far-moved or spin-bearing atoms and their neighbours, by moves of ±0.02 Å, with symmetry used for equivalent atoms. In r²SCAN's large supercell it was also done for 4 atoms at the ends of the bonds beyond those that the strain weakens most, and every method takes their part from there. HSE06 and PBEsol take the change from the small supercell to the large one from r²SCAN. Further out, to about 9 Å, the change in the force constants comes from the defect's strain and the pure crystal's third-order constants.", "Each phonon's rate of scattering is the T-matrix's, which holds to all orders for one defect in an endless crystal (after Mingo and others, 2010). It's averaged over the defect's orientations, multiplied by the concentration, and added to the phonon's other rates. A rate that is given for a frequency is a weighted mean over the phonons within about 12% of it, each scaled to it as the fourth power (or within about 20% and as the square, for the pure crystal's). So near a sharp resonance it can be far from the rate at that very frequency. Mass and bonds interfere, so their separate parts don't add up to the whole. A resonance here is a frequency at which one scattering channel's phase shift rises through an odd multiple of π/2, where that channel scatters as strongly as it can. It may be sharp or very broad, and is counted only if the shift goes on by at least 0.1π before it falls back. The shifts are found with the crystal's spectrum smoothed over about 0.2% of its highest frequency, so a resonance that needs a sharper feature of that spectrum, such as a flat band's edge, isn't counted. In 200 tests on coarser grids of frequencies and wavevectors, 96% gave the same result within 3%. In the others the lowest resonance moved by up to 60%, or was found on only one grid.", "The pure crystal was relaxed in each method, at 0 K and with no thermal expansion. HSE06's was relaxed in r²SCAN with the hybrid's change in the forces and stress added, as found in a supercell of 72 atoms.", "Its harmonic force constants come from moving each atom by ±0.02 Å, in r²SCAN in a supercell of 192 atoms. HSE06's and PBEsol's are those, plus the method's own difference from r²SCAN in 72 atoms. Each supercell has one k-point, away from Γ, and a cutoff of 420 eV. The dipoles' long-range part has VASP's Born charges in PBEsol, and the electronic permittivity in r²SCAN from our DFT code. It's multiplied by 1.06 in HSE06 and 0.89 in PBEsol, as fitted to their distant force constants.", "Its third- and fourth-order constants were fitted to the forces in small, randomly shaken supercells, in r²SCAN and in PBEsol. HSE06 has no fit of its own. It takes r²SCAN's, with the third order multiplied by 1.00, the ratio of the two methods' cubic forces in one shaken supercell.", "The conductivity is the lattice's alone, with three-phonon, four-phonon and natural isotope scattering, and is a mean over directions unless one is named. Relaxation times were summed over a mesh of 7,225 wavevectors, except in the three lowest branches, which our own script summed over 6,000 distinct ones that crowd towards Γ. There the three- and four-phonon rates are interpolated, with the three-phonon ones near Γ calculated on meshes two and four times as fine. For longer waves than were calculated, both are taken to fall as the square of the frequency. What the full solution of the Boltzmann equation adds to the relaxation times' result was taken from a mesh of 1,053 wavevectors, and the tunnelling between branches was added."], "known_error": "This method missed our pass mark against measurements at 300 K. For 11 impurities that give few free carriers, r²SCAN's added thermal resistivity is typically off by a factor of 1.6, either way, where the mark was 1.5. The worst three are off by 2.5 to 3, and the conductivity itself typically by 22%. Of 21 pairs of their samples that differ clearly, 15 are in the right order. A twelfth impurity gave no result. No oxide is in that check. It's much worse for dopants that give free carriers. For five in Si, 3C-SiC and GaN, the measured added resistivity is typically four times r²SCAN's, and can be far more, probably because the carriers' own scattering is left out. So these values aren't those of a crystal with that many free carriers. The change in the force constants is cut off beyond the nearest atoms, in every method alike. Against r²SCAN's own forces for a frozen sound wave, on ten dopants, that put the bonds' part of the scattering off by about 10% in the middle of the acoustic band, and by a typical factor of 1.5 (2.7 at worst) at the lowest frequencies tested, either way. Against published calculations of 12 defects, r²SCAN's added resistivity is within 40% for nine. For three shallow dopants it's about two to four times smaller than theirs, which we haven't explained."}, "structure": {"host": {"sites_in_r²SCAN": [["Sn", "2a", 0.0, 0.0, 0.0], ["O", "4f", 0.3058, 0.3058, 0.0]], "starting_structure": "a measured one from the Crystallography Open Database"}, "the_guest's_place_in_r²SCAN_as_fractions_of_the_cell": [0.344, 0.966, 0.0], "nearby_atoms_in_r²SCAN_in_Å_from_the_guest_with_x_along_a_and_y_in_the_plane_of_a_and_b": [["P", 0.0, 0.0, 0.0], ["O", -0.61, -0.66, 1.33], ["O", -0.61, -0.66, -1.33], ["O", 1.37, -0.98, 0.0], ["O", 2.16, 1.09, 1.58], ["O", 2.16, 1.09, -1.58], ["Sn", 0.7, -2.36, 1.68], ["Sn", 0.7, -2.36, -1.68], ["O", -0.15, -3.16, 0.0], ["Sn", 0.8, 2.62, 1.72], ["Sn", 3.22, 0.24, 0.0], ["Sn", 0.8, 2.62, -1.72], ["O", -2.63, 1.15, 1.57], ["O", -2.64, 1.15, -1.57], ["O", -2.96, -1.61, 0.0], ["Sn", -3.47, 0.24, 0.0], ["O", -0.2, 1.6, 3.17], ["O", -0.2, 1.6, -3.17]]}, "notes": {"on all the methods": ["These values are for this defect alone, spread at random, with no clusters or precipitates. The higher concentrations may be far more than the crystal can dissolve.", "A charged defect comes with free carriers or with other defects that balance its charge, and their own scattering is left out, as is any heat that carriers conduct. For a shallow dopant, the free carriers can scatter more than the dopant does.", "The charge's pull on the ions is included only within the supercell. In 16 tests in r²SCAN, carrying it on to 11 Å by Coulomb's law typically raised the added resistivity by about 10% (from −4 to +21%), so it's probably a little low here, unless other charges screen that pull. The rates at the lowest frequencies typically rose by half, and at most nearly threefold, while some others fell. In 56 more tests it moved the lowest resonance by over 10% in about a tenth, and at most by a factor of two.", "In r²SCAN the guest has moved 1.6 Å off the site of the O that it replaces, so it isn't a plain substitution, and is more like an interstitial beside a vacancy.", "Spin–orbit coupling is left out.", "In r²SCAN, the added resistivity at 1e20 per cm³ changes by 2.7% without the finest mesh of wavevectors, by relaxation times.", "The pure crystal's own force constants and scattering rates were calculated once beforehand, in 563 core-hours, which the runs below leave out.", "VASP prints its BRMIX warning once in a charged cell's first, rough run, since that starts from neutral atoms' density. That one is harmless."], "on r²SCAN": ["So only the large supercell's force constants are used."]}, "run_times": ["r²SCAN relaxation in VASP (72 atoms): 1,079 s on 16 vCPUs (Intel Xeon).", "r²SCAN force constants in VASP, 4 runs (72 atoms): 1,675 to 2,379 s each on 16 vCPUs (AMD EPYC).", "the change in the force constants, and the supercell's stability, 10 runs: 2 to 3 s each on 4 vCPUs (AMD EPYC, Intel Xeon).", "r²SCAN relaxation in VASP, 4 runs (192 atoms): 1,526 to 3,141 s each on 32 vCPUs (AMD EPYC, Intel Xeon).", "r²SCAN force constants in VASP, 14 runs (192 atoms): 2,463 to 6,016 s each on 32 vCPUs (AMD EPYC, Intel Xeon).", "the T-matrix, and the Boltzmann equation in phono3py: 293 s on 16 vCPUs (Intel Xeon).", "the scattering's phase shifts, for any resonances: 97 s on 16 vCPUs (AMD EPYC).", "HSE06 relaxation in VASP (72 atoms): 1,097 s on 32 vCPUs (Intel Xeon).", "HSE06 force constants in VASP, 12 runs (72 atoms): 1,098 to 1,882 s each on 32 vCPUs (AMD EPYC, Intel Xeon).", "PBEsol relaxation in VASP (72 atoms): 434 s on 16 vCPUs (AMD EPYC).", "PBEsol force constants in VASP, 2 runs (72 atoms): 470 to 2,316 s each on 16 vCPUs (Intel Xeon)."]}